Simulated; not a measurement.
{"formula": "RbTlWS4", "space_group": "P2_1/m", "property": "electric field gradients and quadrupole couplings", "method": {"name": "r²SCAN+rVV10", "program": "dft", "known_error": "In our tests on 74 crystals, 83 quadrupole couplings of various elements lay typically 10% from the measured ones, and within 25% four times in five, though small ones can be far off."}, "notes": ["The gradients are for atoms at rest. Vzz is the tensor's principal value of largest size. A coupling is the size of eQVzz/h, for the isotope's tabulated quadrupole moment Q (Stone, IAEA, INDC(NDS)-0833, 2021). A site's number counts its element's sites in the structure's order.", "Spin–orbit coupling is left out, which can move the gradients at and beside Tl and W. In our tests it moved some heavy elements' by next to nothing, and Bi's in Bi₂Se₃ by over half.", "We haven't compared a gradient at Tl and W with measurement, so the known error doesn't cover it.", "The remaining notes are on the crystal's structure and ground state.", "The gap in r²SCAN+rVV10 is typically 20 to 30% too narrow, by our tests."], "caution": "Some of these results are doubtful; see the notes after them.", "values": {"sites": {"Rb": {"Vzz_1e21_V_per_m2": -2.8, "asymmetry": 0.63, "Vzz_axis": "towards a neighbouring S", "isotope": "87Rb", "quadrupole_coupling_size_MHz": 9.02, "highest_NQR_line_MHz": 4.8}, "Tl": {"Vzz_1e21_V_per_m2": 2.08, "asymmetry": 0.15}, "W": {"Vzz_1e21_V_per_m2": 4.58, "asymmetry": 0.38}, "S1": {"Vzz_1e21_V_per_m2": -1.59, "asymmetry": 0.19, "isotope": "33S", "quadrupole_coupling_size_MHz": 2.66, "highest_NQR_line_MHz": 1.34}, "S2": {"Vzz_1e21_V_per_m2": 0.96, "asymmetry": 0.91, "isotope": "33S", "quadrupole_coupling_size_MHz": 1.61, "highest_NQR_line_MHz": 0.91}, "S3": {"Vzz_1e21_V_per_m2": 1.25, "asymmetry": 0.68, "isotope": "33S", "quadrupole_coupling_size_MHz": 2.1, "highest_NQR_line_MHz": 1.13}}}, "structure": {"cell": {"a": 6.803, "b": 6.903, "c": 9.358, "beta": 109.6}, "sites": [["Rb", "2e", 0.2028, 0.25, 0.0202], ["Tl", "2e", 0.3078, 0.25, 0.5807], ["W", "2e", 0.8194, 0.25, 0.2297], ["S", "2e", 0.5858, 0.25, 0.3434], ["S", "2e", 0.674, 0.25, 0.981], ["S", "4f", -0.0224, 0.0036, 0.6971]], "relaxed_in": "r²SCAN+rVV10", "starting_structure": "a calculated one from the Alexandria database"}, "ground_state": {"method": "r²SCAN+rVV10", "program": "dft", "energy_above_hull_meV_per_atom": 19, "magnetic_order": "none"}, "notes_on_the_results": {"notes": ["Where the asymmetry is near 1, Vzz's sign and axis say little.", "The remaining notes are on the crystal's structure and ground state.", "The crystal's relaxation moved far from the starting structure."]}, "run_times": {"this_property": ["r²SCAN+rVV10 single point with electric field gradients (14 atoms, 96 k-points): 8 s on 16 vCPUs (AMD EPYC)."]}}